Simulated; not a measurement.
{"formula": "Zn2Ti3O8", "space_group": "P4_332", "property": "a calculation that gave no result", "of": {"calculation": "a search for hops in a learned potential", "settings": {"ion": "O", "by": "interstitial"}}, "method": {"name": "a search for hops in a learned potential, for the crystal as relaxed in r²SCAN", "program": "UPET 0.3.1, and the DFT code"}, "notes": ["The remaining notes are on the crystal's structure and ground state.", "In a wide-gap oxide of Ti, V, Nb, Ta, Mo or W, the gap in r²SCAN is typically 0 to 15% below the measured edge of absorption, by our tests."], "caution": "The crystal's structure or ground state is in some doubt; see the notes after the results.", "structure": {"cell": {"a": 8.375}, "sites": [["Zn", "8c", 0.2565, 0.2565, 0.2565], ["Ti", "12d", 0.125, 0.3628, 0.8872], ["O", "8c", 0.3916, 0.3916, 0.3916], ["O", "24e", 0.1071, 0.1397, 0.3911]], "relaxed_in": "r²SCAN", "starting_structure": "a calculated one from the Open Quantum Materials Database"}, "ground_state": {"method": "r²SCAN", "program": "dft", "energy_above_hull_meV_per_atom": 0, "magnetic_order": "none"}, "notes_on_the_results": {"notes": ["No barrier is given for interstitial O, since the search in the learned potential failed to reach the saddle of a hop that may decide the barrier, and a second search, in PET-OMat, gave no sound path either. So DFT had no sound path to calculate. The search ran in the learned potential PET-MAD, in a supercell of 52 atoms that repeats every 8.4 Å, with the crystal's lattice held. The interstitial and its saddles were then relaxed again in a cell of 208 atoms (14.5 Å), whose energies are given. The potential has no notion of charge. The interstitial can rest in several forms. Form A is at (0.03, 0.39, 0.11), with 2 Ti at 2.02 to 2.08 Å and 1 O at 1.44 Å. Form B, which is 0.69 eV higher, is a pair of O atoms 1.45 Å apart that share one O2 site. Energies are counted from the interstitial's lowest form. The interstitial's lowest hops are one from form A to form B, in which 2 atoms move together, by 1.11 and 0.75 Å, with its saddle at 0.70 eV; one from form B to form B, in which 3 atoms move together, by 2.23, 0.93 and 0.93 Å, at 1.40 eV in the smaller cell; one from form A to form B, in which 3 atoms move, but not in step, by 2.79, 2.18 and 0.75 Å, at 1.40 eV in the smaller cell; one from form B to form B, in which 3 atoms move, but not in step, by 2.35, 0.93 and 0.75 Å, at 1.41 eV in the smaller cell; one from form A to form B, in which 3 atoms move, but not in step, by 2.15, 0.93 and 0.89 Å, at 1.56 eV in the smaller cell. A saddle that is given only for the smaller cell couldn't be followed into the larger. Of 23 candidate hops, 5 were followed to a saddle. As the potential relaxes them, without DFT, the hops that it followed to a saddle cross the crystal along ⟨111⟩ at 1.40 eV, which is at best an upper limit. That figure doesn't count as a value. Halfway along, and roughly relaxed by the potential in the smaller cell, one hop whose saddle wasn't reached lies at 0.50 eV (though its saddle is probably over 0.69). The search broke down there, so that is no result. Its band had its highest image at 1.31 eV when given up, which is no result either. The search was then repeated with PET-OMat as the potential. As the potential relaxes them, without DFT, the hops that it followed to a saddle cross the crystal in all three directions at 1.08 eV, which is at best an upper limit. That figure doesn't count as a value. Halfway along, and roughly relaxed by the potential in the smaller cell, one hop whose saddle wasn't reached lies at 0.24 eV. The search broke down there, so that is no result. Its band had its highest image at 1.91 eV when given up, which is no result either. Every barrier, place, length and energy here, but the perfect crystal's, comes from structures that the learned potential relaxed and DFT didn't. Fixed settings of the search for hops, unless a run says otherwise: BFGS relaxes the defect's forms to 0.015 eV/Å or for 150 steps, whichever comes first. Each hop is first relaxed halfway along, in up to 5 of the roomiest ways past the atoms in between. Only hops that may bear on a barrier, and a few more, get a band, by one of those ways. Another way gets one only if its middle lies below that band's top, so a lower way can be missed. A band starts with 5 to 9 images between its ends, and has springs of 1 eV/Å² and the improved tangent. FIRE moves it to 0.3 eV/Å or for 25 steps, and then, with its top image climbing and looser limits for the others, to 0.04 eV/Å or for 80 steps. A band that passes a resting place is split there. A top image that hasn't settled is then moved on its own, by BFGS. A hop is given up if its ends relax to other places, if over 0.12 eV/Å is left on its top image, or if an atom jumps over 2.2 Å between images. In a larger cell BFGS relaxes each form and saddle to 0.01 eV/Å or for 110 steps, with a saddle kept from moving along its band. Any band still running 120 minutes into the search is stopped, and so is any relaxation at 180 minutes. Within one search, any second potential only recalculates the energies, with no atom moved, and its figures aren't given here.", "The remaining notes are on the crystal's structure and ground state.", "Learned potentials relaxed some other structures of this formula and put them higher, and DFT didn't calculate them, so one may still be lower."]}, "run_times": {"this_calculation": ["The learned potential PET-MAD, relaxations and nudged elastic bands for an interstitial's hops, then single points of the smaller cell in PET-OMat (53 atoms, at least 5 paths, minima and saddles relaxed again with 209 atoms): 2.0 h on 16 vCPUs (AMD EPYC).", "The learned potential PET-OMat, relaxations and nudged elastic bands for an interstitial's hops, then single points of the smaller cell in PET-MAD (53 atoms, at least 6 paths, minima and saddles relaxed again with 209 atoms): 2.0 h on 16 vCPUs (AMD EPYC).", "Together these used 65 vCPU-hours."]}}